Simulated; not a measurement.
{"formula": "SrBi2Ta2O9", "space_group": "Cmc2_1", "property": "dielectric response", "method": {"name": "r²SCAN perturbation theory for the field, and r²SCAN+rVV10 finite displacements for the vibrations, at 0 K", "program": "dft", "known_error": "In our tests of r²SCAN on salts of Pb or Bi, without spin–orbit coupling, the static permittivity was typically 17% from the measured one and up to 68% (12 crystals), and no electronic permittivity under 10 was compared with a measurement."}, "notes": ["r²SCAN can greatly overstate the polar distortion of a salt of Pb or Bi, and the frequencies and the static permittivity may then be well off.", "The indices and the reflectance, at normal incidence, hold well below the gap and above the vibrations, and the polarisability is by Clausius and Mossotti's relation. A single permittivity is a mean over directions, and the single index and the reflectance follow from the mean electronic permittivity. The principal indices are listed lowest first, and the birefringence is their spread.", "Tensors have x along a and y in the plane of a and b, and a Born tensor is that of the atom at its site's listed position, with a row for each direction of the field. An element's sites are numbered in the structure's order.", "The listed frequencies are harmonic, at Γ and transverse, with each degenerate set given once. Stability away from Γ wasn't calculated.", "The static permittivity is for a cell that keeps its shape, so it leaves out any part from a piezoelectric strain.", "The remaining notes are on the crystal's structure and ground state.", "A crystal with this formula and space group has been made, but this one began from another, predicted structure, and needn't have the same arrangement of atoms.", "Without spin–orbit coupling, a wide gap in r²SCAN+rVV10 of an oxide of Bi is typically within about 10% of the measured edge of absorption.", "With spin–orbit coupling a gap in r²SCAN+rVV10 is usually too narrow, so it needn't be nearer the real one than the gap without."], "caution": "Some of these results are doubtful; see the notes after them.", "structure": {"cell": {"a": 30.001, "b": 5.529, "c": 5.512}, "sites": [["Sr", "4a", 0, 0.2452, 0], ["Bi", "8b", 0.1978, 0.2712, 0.4362], ["Ta", "8b", 0.0691, 0.2536, 0.4998], ["O", "4a", 0, 0.2088, 0.4981], ["O", "8b", 0.0556, 0.499, 0.7497], ["O", "8b", 0.0685, 0.0012, 0.2477], ["O", "8b", 0.131, 0.3241, 0.4983], ["O", "8b", 0.2154, 0.39, 0.7851]], "relaxed_in": "r²SCAN+rVV10", "starting_structure": "a calculated one from the Alexandria database"}, "values": {"static_permittivity": 34.4, "electronic_permittivity": 4.52, "ionic_permittivity": 29.8, "refractive_index": 2.13, "principal_refractive_indices": [2.09, 2.136, 2.154], "birefringence": 0.064, "reflectance_below_the_gap": 0.13, "electronic_polarisability_Å3_per_formula_unit": 29.5, "static_permittivity_tensor": [[21.5, 0, 0], [0, 34.7, 0], [0, 0, 46.9]], "electronic_permittivity_tensor": [[4.64, 0, 0], [0, 4.37, 0], [0, 0, 4.56]], "born_charges_e": [{"site": "Sr", "mean": 2.43, "tensor": [[2.23, 0, 0], [0, 2.55, 0], [0, -0.01, 2.5]]}, {"site": "Bi", "mean": 3.52, "tensor": [[4.56, 0.03, -0.39], [0.32, 2.65, 0.04], [-0.37, -0.45, 3.35]]}, {"site": "Ta", "mean": 7.91, "tensor": [[7.59, 0.8, -0.03], [0.01, 8.16, 0.02], [-0.01, -0.03, 7.98]]}, {"site": "O1", "mean": -3.0, "tensor": [[-4.91, 0, 0], [0, -2.09, -0.01], [0, 0, -2.0]]}, {"site": "O2", "mean": -3.06, "tensor": [[-1.67, 0.03, 0.03], [0.02, -3.77, -2.0], [0, -1.98, -3.73]]}, {"site": "O3", "mean": -3.11, "tensor": [[-1.39, 0.01, 0], [0.01, -3.97, -2.3], [-0.01, -2.44, -3.96]]}, {"site": "O4", "mean": -2.68, "tensor": [[-6.0, -0.25, 0.41], [-0.65, -1.04, 0.03], [0.17, -0.06, -0.99]]}, {"site": "O5", "mean": -2.31, "tensor": [[-1.75, 0.45, -0.47], [0.3, -2.27, -0.82], [-0.17, -1.52, -2.9]]}], "infrared_active_frequencies_cm-1": [6, 16, 22, 71, 76, 77, 79, 86, 91, 93, 98, 112, 119, 134, 138, 139, 141, 151, 157, 161, 170, 178, 183, 188, 190, 211, 220, 223, 235, 240, 249, 260, 278, 292, 300, 309, 318, 323, 324, 350, 359, 363, 379, 434, 435, 446, 465, 476, 503, 504, 560, 569, 588, 605, 605, 633, 644, 723, 834, 910, 950], "permittivity_that_each_adds": [0.05, 0.03, 0.26, 0.05, 2.72, 1.97, 0.64, 0.95, 0.48, 0.5, 0.17, 0.05, 0.31, 1.76, 1.58, 3.15, 0.42, 0.0, 0.0, 2.48, 1.34, 0.48, 0.22, 0.34, 0.49, 2.27, 1.69, 0.07, 0.01, 0.0, 0.55, 0.03, 0.15, 1.02, 0.17, 0.01, 0.75, 0.0, 0.02, 0.22, 0.04, 0.0, 0.11, 0.0, 0.06, 0.0, 0.0, 0.0, 0.01, 0.39, 0.14, 0.0, 0.5, 0.44, 0.58, 0.0, 0.0, 0.0, 0.14, 0.0, 0.0], "other_optical_frequencies_cm-1": [31, 66, 71, 114, 129, 135, 147, 217, 228, 255, 267, 299, 368, 388, 446, 482, 567, 585, 720, 952], "highest_polar_longitudinal_frequency_cm-1": 950}, "measured": ["Measured: electronic permittivity 5.3.", "Measured on SrBi2Ta2O9 (Cmc21): refractive index 2.25 (film, at 1064 nm).", "Measured: static permittivity 180 (Aurivillius, 298 K, approximate value).", "Measured: static permittivity 180 (orthorhombic, ceramic, 298 K, approximate)."], "ground_state": {"method": "r²SCAN+rVV10", "program": "dft", "energy_above_hull_meV_per_atom": 120, "magnetic_order": "none"}, "notes_on_the_results": {"notes": ["Light that passes straight through the layers has indices of 2.090 and 2.136, which differ by 0.046.", "For a field straight across the layers the static permittivity is 21.5. Of the 29.8 that the ions add to the mean permittivity, 3.15 comes from the vibration at 139 cm⁻¹ (kinetic energy 47% Sr, 29% Ta and 24% O), 2.72 from that at 76 cm⁻¹ (46% Bi and 44% O) and 2.48 from that at 161 cm⁻¹ (84% O and 13% Sr). The lowest vibration that adds 0.1 or more is at 22 cm⁻¹ (52% Bi, 30% Ta and 11% O), and adds 0.26. The polar vibrations' mean frequency, weighted by what each adds and taken over inverse squares, is 111 cm⁻¹. That leaves out those under 22 cm⁻¹, which together add only 0.08.", "The lowest optical vibration's kinetic energy is 52% Bi, 27% Ta and 14% O, and the highest one's 100% O.", "The lowest frequency is too near zero to tell whether the crystal would distort, since for such a vibration a real one under 20 cm⁻¹ can't be told from an imaginary one.", "The remaining notes are on the crystal's structure and ground state.", "The crystal lies 120 meV per atom above another structure of this formula, a measured one (COD 1525918) in space group Cmc2_1 too but with its atoms arranged differently."]}, "run_times": {"this_property": ["r²SCAN+rVV10 finite-difference Γ-point phonons with their ground state (28 atoms, 30 k-points): 12 min on 16 vCPUs (Intel Xeon).", "r²SCAN DFPT permittivity and Born charges with their ground state (28 atoms, 30 k-points, further k-points of its own for the field's response): 61 s on 16 vCPUs (Intel Xeon).", "Together these used 3.5 vCPU-hours."]}}